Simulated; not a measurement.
{"property": "hyperfine couplings of a paramagnetic defect, as ESR and ENDOR would see them", "host": "rutile TiO₂", "formula": "TiO2", "defect": "Cr on a site of Ti", "symbol": "Cr_Ti", "charge": -1, "spin_S": "3/2", "method": "Every coupling is calculated by DFT, and not measured, in the plane-wave PAW program VASP 6.6.1 (a patched build), with the tensors as in Szász, Hornos, Marsman and Gali (Phys. Rev. B 88, 075202). Each is under its method's name: the screened hybrid HSE06; DD-PBE0, an unscreened hybrid with a share of 1/ε∞ = 0.143 of exact exchange (with ε∞ from r²SCAN in our DFT code); the meta-GGA r²SCAN; or the GGA PBEsol. With less exact exchange a trapped carrier tends to spread further. The cell has 144 sites, on r²SCAN's lattice from our DFT code, with the Γ point alone, a cutoff of 400 eV and the PAW files Cr_pv, O and Ti_sv. The starting structure and the spin came from an earlier search over sites, shapes and spins, in r²SCAN and HSE06 in our DFT code. HSE06 relaxed it at that spin, aiming at forces under 0.05 eV/Å. Each method was then made self-consistent at that one structure and spin, from HSE06's orbitals. The contact term includes VASP's perturbative term for the core's polarisation at Cr, O and Ti, which VASP finds with a GGA's potential in every method. No zero-field splitting is given, since this method can't give one for spins on heavier atoms or on separate anions. The calculation is scalar-relativistic, with no spin–orbit coupling, and so has no g shift and no orbital term. It has no vibrations either. Nuclear spins, moments and abundances are from EasySpin's table, after Stone (IAEA INDC(NDS)-0658 and 0650).", "lab_check": "For transition-metal guests' own nuclei, the method missed its check against 28 measured couplings: HSE06's median error in a coupling's size was 39%, with 8 within 30%. DD-PBE0's was 39%, r²SCAN's 51% and PBEsol's 48%. Even the 16 d³ and d⁵ ions of V to Fe, which have little orbital moment, were all too small in size in HSE06, by 30 to 57%. The 5 d⁷ and d⁸ ions of Co, Ni and Cu, whose orbital term is left out, were all too large, by 15 to 216%. For nuclei other than transition-metal guests' own, the method passed its check against 73 measured couplings of 45 centres: HSE06's median error in a coupling's size was 7%, with 65 within 30%. DD-PBE0's was 7%, r²SCAN's 10% and PBEsol's 19%. HSE06's median error in 16 measured quadrupole couplings' sizes was 8%, and 58 of 71 centres had the point group of their source's model. Signs weren't checked, and many of the measured values were read from abstracts or from others' tables. Another 8 measured centres have no finished calculation.", "known_error": "In tests in HSE06 on a few centres, the largest coupling of the atom with the most spin changed by up to 7% in a cell twice as large (5 centres, in SiC, AlN, Si₃N₄ and HfO₂), by up to 3% with a higher cutoff and finer grids (9 centres), and by under 1% when relaxed further (10). In the first two of those tests, weaker couplings changed by up to 11% and 6%. All of those were at the Γ point. For five more centres in smaller cells of InGaZnO₄, In₂O₃ and ZnO, three of them at a mean-value point, the higher cutoff and finer grids changed none by over 4%. In narrower gaps the spin reaches further, and the errors are larger: for Se⁺ in Si, in PBEsol, 512 sites on a mesh changed the nearest Si's coupling by about 20%, and a weaker one by over a factor of two. Each PAW file was tested on a few small radicals or free ions, against all-electron X2C in PySCF in the same functional, with the coupling's operator by our own code. Each isotope below has VASP's error in a for the worst test with s-like spin, and for the worst with pure p or d spin, whose a comes from polarisation alone, where there was such a test. Those errors are percentages of the all-electron HSE06 value, and a positive one lies on the side away from zero. With p or d spin, much of r²SCAN's and PBEsol's difference from HSE06 in a is this error in the core's treatment, so b and the atoms' spins compare the functionals more fairly. The field gradients weren't tested in that way. Quadrupole couplings of B, Zn, Ga, Ge and In may be somewhat off. Searching 47 defects again, with three times the random moves, found a state that was over 0.1 eV lower at 5 of their 154 stable charges (3%), all in oxides.", "definitions": "Couplings are for H = S·A·I, with the state's whole spin S, and include the sign of the isotope's magnetic moment. The isotropic part a is the contact term. The axial part b is half of the dipolar principal value of largest size, so an axial tensor has a + 2b along its axis and a − b across it. At g = 2, 28.0 MHz splits a line by 1 mT. Vzz is the electric field gradient's principal value of largest size, and η is |Vxx − Vyy|/|Vzz|. In the methods other than HSE06, b and Vzz are from the principal values whose axes lie nearest to HSE06's. An atom's spin is the net spin, in electrons, of all the space that is nearer to it than to any other atom, so a vacancy's is shared among its neighbours. The parts by angular momentum are those within its PAW sphere, which misses much of a diffuse orbital and can take in some of a neighbour's. Places are in Å from the defect's middle. They and the axes are in the Cartesian frame of the primitive cell below. A small v is a vacancy.", "notes": ["Spin lies in the d shell of Cr. Except in high-spin d⁵ and octahedral d³, the missing orbital term can change its couplings by up to a factor of three, or even their sign."], "structure_in_HSE06": {"in_words": "One Cr lies on a 6-fold site of Ti, with 6 O at 1.98 to 2.00 Å.", "atoms_as_element_x_y_z_spin": ["Cr 0.00 0.00 0.00 2.82", "O 0.91 -0.91 -1.51 0.02", "O -0.90 0.91 -1.51 0.02", "O 0.91 -0.90 1.51 0.02", "O -0.90 0.91 1.51 0.02", "O -1.41 -1.41 0.00 0.01", "O 1.41 1.41 0.00 0.01"]}, "spin_on_all_atoms_by_element": {"HSE06": {"Cr": 2.82, "O": 0.1, "Ti": 0.09}, "DD-PBE0": {"Cr": 2.77, "O": 0.11, "Ti": 0.12}, "r²SCAN": {"Cr": 2.74, "O": 0.11, "Ti": 0.15}, "PBEsol": {"Cr": 2.63, "O": 0.13, "Ti": 0.24}}, "isotopes": {"⁵³Cr": {"I": "3/2", "γ/2π_MHz/T": -2.411, "Q_barn": -0.15, "natural_abundance_percent": 9.501, "tests_on_radicals": {"with pure d spin": {"all_electron_a_in_HSE06_MHz": 62.9, "VASP's_error_percent": {"HSE06": 1, "r²SCAN": 27, "PBEsol": 7}}}}, "¹⁷O": {"I": "5/2", "γ/2π_MHz/T": -5.774, "Q_barn": -0.0256, "natural_abundance_percent": 0.038, "tests_on_radicals": {"with s-like spin": {"all_electron_a_in_HSE06_MHz": -275, "VASP's_error_percent": {"HSE06": 3, "r²SCAN": 15, "PBEsol": 6}}, "with pure p spin": {"all_electron_a_in_HSE06_MHz": -58.8, "VASP's_error_percent": {"HSE06": 5, "r²SCAN": 69, "PBEsol": 19}}, "VASP's_error_in_b_in_HSE06_percent": 2}}, "⁴⁷Ti": {"I": "5/2", "γ/2π_MHz/T": -2.404, "Q_barn": 0.302, "natural_abundance_percent": 7.44, "tests_on_radicals": {"with pure d spin": {"all_electron_a_in_HSE06_MHz": 54.8, "VASP's_error_percent": {"HSE06": 21, "r²SCAN": -7}}, "with s-like spin": {"all_electron_a_in_HSE06_MHz": -40.1, "VASP's_error_percent": {"HSE06": -18, "r²SCAN": 28, "PBEsol": -20}}, "VASP's_error_in_b_in_HSE06_percent": 6}}}, "about_the_shells": "No symmetry was imposed on the runs. The approximate point group has those of the crystal's operations that keep the nearby atoms within 0.07 Å (0.2 Å in a flexible network, if its bonds match), and the main spins and their couplings within 15%, in HSE06 or on a mesh if one was run. Spins and tensors are averaged over it, since the supercell and its k-point often have less symmetry than the defect. Where they split like nuclei by more than that, the group found is too low. A shell is the nuclei of one element that lie about as far from the defect's middle and whose principal values match within about 5% of the largest, by symmetry or by chance. Its values are their mean, and its place, neighbours and axis are those of one of them. Only the defect's own atoms, those with the most spin and the most strongly coupled are given, and none that lies nearly as close to the defect's image in the next cell. The values are for one frozen structure, whose spin can be gathered on fewer atoms than ESR finds. A real centre that hops or tunnels between like distortions shows their average, and one on another of the host's sites may differ.", "approximate_point_group": "D2h", "shells": [{"nucleus": "⁵³Cr", "count": 1, "role": "the defect's own and the one with the most spin in HSE06", "place_Å": "0.00 0.00 0.00", "neighbours": "6 O at 1.98 to 2.00 Å", "spin_on_each_atom": {"HSE06": 2.818, "DD-PBE0": 2.769, "r²SCAN": 2.739, "PBEsol": 2.631}, "spin_in_its_sphere_in_HSE06": {"s": 0.023, "p": 0.026, "d": 2.793}, "isotropic_a_MHz": {"HSE06": 30.6, "DD-PBE0": 29.0, "r²SCAN": 27.4, "PBEsol": 25.9}, "core's_part_of_a_in_HSE06_MHz": 54.7, "axial_b_MHz": {"HSE06": 0.92, "DD-PBE0": 0.92, "r²SCAN": 0.7, "PBEsol": 0.91}, "principal_values_in_HSE06_MHz": [32.4, 30.5, 28.8], "quadrupole_coupling_eQVzz/h_MHz": {"HSE06": -3.05, "DD-PBE0": -2.96, "r²SCAN": -2.99, "PBEsol": -2.52}, "η_in_HSE06": 0.01}, {"nucleus": "¹⁷O", "count": 2, "place_Å": "-1.41 -1.41 0.00", "from_the_nearest_atom_with_the_most_spin_Å": 1.99, "neighbours": "2 Ti at 1.91 Å and 1 Cr at 1.99 Å", "spin_on_each_atom": {"HSE06": 0.011, "DD-PBE0": 0.011, "r²SCAN": 0.012, "PBEsol": 0.012}, "spin_in_its_sphere_in_HSE06": {"s": -0.002, "p": -0.009}, "isotropic_a_MHz": {"HSE06": 4.09, "DD-PBE0": 3.71, "r²SCAN": 2.21, "PBEsol": 3.78}, "core's_part_of_a_in_HSE06_MHz": -0.33, "axial_b_MHz": {"HSE06": 0.42, "DD-PBE0": 0.43, "r²SCAN": 0.31, "PBEsol": 0.52}, "principal_values_in_HSE06_MHz": [4.94, 3.69, 3.64], "axis_of_b_in_HSE06": "0.71 0.71 0.00", "quadrupole_coupling_eQVzz/h_MHz": {"HSE06": -2.19, "DD-PBE0": -2.18, "r²SCAN": -2.1, "PBEsol": -2.17}, "η_in_HSE06": 0.74}, {"nucleus": "¹⁷O", "count": 4, "place_Å": "-0.90 0.91 1.51", "from_the_nearest_atom_with_the_most_spin_Å": 1.98, "neighbours": "2 Ti at 1.89 to 1.94 Å and 1 Cr at 1.98 Å", "spin_on_each_atom": {"HSE06": 0.017, "DD-PBE0": 0.018, "r²SCAN": 0.019, "PBEsol": 0.02}, "spin_in_its_sphere_in_HSE06": {"s": -0.001, "p": -0.004}, "isotropic_a_MHz": {"HSE06": 2.57, "DD-PBE0": 2.27, "r²SCAN": 0.83, "PBEsol": 2.36}, "core's_part_of_a_in_HSE06_MHz": -0.08, "axial_b_MHz": {"HSE06": 1.14, "DD-PBE0": 1.15, "r²SCAN": 0.97, "PBEsol": 1.23}, "principal_values_in_HSE06_MHz": [4.86, 1.48, 1.38], "axis_of_b_in_HSE06": "-0.31 0.31 0.90", "quadrupole_coupling_eQVzz/h_MHz": {"HSE06": 2.2, "DD-PBE0": 2.0, "r²SCAN": 1.9, "PBEsol": 1.65}, "η_in_HSE06": 0.87}, {"nucleus": "⁴⁷Ti", "count": 2, "place_Å": "-0.01 0.00 2.91", "from_the_nearest_atom_with_the_most_spin_Å": 2.91, "neighbours": "6 O at 1.89 to 2.00 Å", "spin_on_each_atom": {"HSE06": 0.008, "DD-PBE0": 0.012, "r²SCAN": 0.014, "PBEsol": 0.024}, "spin_in_its_sphere_in_HSE06": {"s": 0.001, "d": 0.007}, "isotropic_a_MHz": {"HSE06": -1.14, "DD-PBE0": -1.18, "r²SCAN": -1.36, "PBEsol": -1.28}, "core's_part_of_a_in_HSE06_MHz": 0.14, "axial_b_MHz": {"HSE06": -0.14, "DD-PBE0": -0.12, "r²SCAN": -0.11, "PBEsol": -0.07}, "principal_values_in_HSE06_MHz": [-1.41, -1.08, -0.91], "axis_of_b_in_HSE06": "0.00 0.00 1.00", "quadrupole_coupling_eQVzz/h_MHz": {"HSE06": -18.4, "DD-PBE0": -17.5, "r²SCAN": -17.4, "PBEsol": -15.3}, "η_in_HSE06": 0.88}, {"nucleus": "⁴⁷Ti", "count": 4, "place_Å": "-2.26 2.29 1.48", "from_the_nearest_atom_with_the_most_spin_Å": 3.54, "neighbours": "6 O at 1.93 to 2.02 Å", "spin_on_each_atom": {"HSE06": 0.009, "DD-PBE0": 0.012, "r²SCAN": 0.015, "PBEsol": 0.022}, "spin_in_its_sphere_in_HSE06": {"s": 0.001, "d": 0.009}, "isotropic_a_MHz": {"HSE06": -0.43, "DD-PBE0": -0.46, "r²SCAN": -0.61, "PBEsol": -0.52}, "core's_part_of_a_in_HSE06_MHz": 0.17, "axial_b_MHz": {"HSE06": -0.15, "DD-PBE0": -0.16, "r²SCAN": -0.16, "PBEsol": -0.18}, "principal_values_in_HSE06_MHz": [-0.73, -0.34, -0.24], "axis_of_b_in_HSE06": "-0.67 0.67 0.31", "quadrupole_coupling_eQVzz/h_MHz": {"HSE06": -15.8, "DD-PBE0": -15.0, "r²SCAN": -14.9, "PBEsol": -13.0}, "η_in_HSE06": 0.05}], "agreement_between_methods": {"about": "Each is against HSE06. The overlap is 1 − Σ|s − s′|/Σ(|s| + |s′|) over all atoms, and is 1 where their spins are the same. The counts and the mean are over the shells above that have a principal value of 5 MHz or more in HSE06, and the mean is of the changes' sizes, in the principal value whose axis lies nearest to that of HSE06's largest.", "DD-PBE0": {"overlap_of_the_atoms'_spins": 0.98, "shells_with_the_same_sign_of_a": "1 of 1", "mean_change_in_the_largest_principal_value_percent": 5}, "r²SCAN": {"overlap_of_the_atoms'_spins": 0.97, "shells_with_the_same_sign_of_a": "1 of 1", "mean_change_in_the_largest_principal_value_percent": 11}, "PBEsol": {"overlap_of_the_atoms'_spins": 0.94, "shells_with_the_same_sign_of_a": "1 of 1", "mean_change_in_the_largest_principal_value_percent": 14}}, "host_crystal": {"space_group": "P4_2/mnm", "primitive_cell_Å": ["0.0000 0.0000 2.9532", "4.5962 0.0000 0.0000", "0.0000 4.5962 0.0000"], "supercell_matrix": [[3, 0, 2], [-3, 2, 0], [-3, 0, 2]], "nearest_image_Å": 12.8}, "run_times": ["a rough start in PBEsol or PBEsol+U, an HSE06 relaxation, and the couplings in HSE06 and then in the three other methods, in VASP (144 atoms): 5,085 s on 16 vCPUs (Intel Xeon)."]}